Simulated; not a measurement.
{"property": "how strain changes a hop's barrier", "host": "rock-salt MgO", "formula": "MgO", "defect": "an interstitial P", "symbol": "P_i", "method": "Plane-wave PAW DFT, in a supercell of 160 sites with one k-point away from Γ, Gaussian smearing of 0.01 eV and no symmetry, at 0 K and without vibrations, dispersion or spin–orbit coupling. The starts are the lowest form and the highest saddle of the lowest path for long-range travel that a search with elastic bands had found in r²SCAN, without strain and with an older build. r²SCAN relaxed the atoms to 0.005 eV/Å without strain, and to 0.01 at each strain of the series. The saddle, to twice those forces, came from a minimum-mode search that tested its curvature and order once but not its ends, and was mostly followed by relaxations across that mode and our own Newton steps along it. HSE06 and PBEsol each moved the atoms again, without strain. Each method has its own lattice and elastic constants, and its cutoff's middle is 570 eV in r²SCAN, 510 eV in HSE06 and 510 eV in PBEsol. Each relaxed cell was searched for lower electronic states. A strained one starts from the unstrained structure and magnetic order, so another form may come lower under strain. Dipoles come from the stress less the perfect supercell's, averaged over the defect's own symmetry. Charged formation energies have Kumagai and Oba's correction, with r²SCAN's static permittivity and its slope in the strain. Their dipoles take the band edge's own slope, in place of the program's estimated offset. A barrier is a plain difference of energies.", "known_error": "This kind missed its check against measurements. The main methods missed five measured migration volumes, all small, by 93% of their mean size on average. Only one was in a host with a gap, germanium, where r²SCAN has the right sign but over twice the size. No saddle's anisotropy was checked. A migration volume can depend on the supercell's size, mostly in oxides and Ge. In r²SCAN a larger supercell changed 13 of 77 migration volumes by over 10% and 0.5 Å³, with a median of 19% among those. Ten of them were among the 32 in oxides, and two among the five in Ge.", "definitions": "Strain and stress are positive in tension. The conventional cell's a lies along x and its b in the plane of x and y, and tensors are listed as xx, yy, zz, yz, xz and xy. The elastic dipole is minus the formation energy's slope in the strain, with the atoms' chemical potentials fixed. The relaxation volume is that energy's slope in the pressure, where 1 Å³ is 6.24 meV/GPa. It's the crystal's change of volume at a fixed number of sites. An atom's listed neighbours are only its nearest, and may leave out bonds that are over about a tenth longer. A charged defect's values depend on where its electrons go, and have the Fermi level tied to the valence band's top unless they name the conduction band. Where a strain splits either edge, dipoles and slopes take its mean. The barrier is the saddle's energy over the lowest form's, which needn't lie beside it, and leaves out the defect's formation. The migration dipole is the saddle's less the mean over the lowest form's orientations, and a positive migration volume means that pressure raises the barrier. Under biaxial strain the crystal is a film on the named plane with a free face, and under uniaxial stress a bar along the named direction with free sides, both by linear elasticity. Slopes are for the printed orientation under each equivalent plane or direction. The series takes at each sign the one that lowers the energy most, as if the defect could turn, and does so for the form and the saddle separately, so it gives the easiest copy of this hop, which needn't be enough for long-range travel. The barrier's slopes hold only while a strain splits the lowest form's orientations by less than kT.", "notes": ["Another saddle on the path lay within 0.15 eV of this one, and could become the highest under strain.", "This charge needn't be the stable one at a given Fermi level."], "host_crystal": {"space_group": "Fm-3m", "a_b_c_Å": {"r²SCAN": [4.204, 4.204, 4.204], "HSE06": [4.202, 4.202, 4.202], "PBEsol": [4.215, 4.215, 4.215]}, "volume_per_atom_Å3": {"r²SCAN": 9.29, "HSE06": 9.27, "PBEsol": 9.36}, "bulk_modulus_GPa": {"r²SCAN": 167, "HSE06": 167, "PBEsol": 157}, "elastic_constants_in_r²SCAN_GPa": {"C11": 310, "C12": 95, "C44": 157}, "band_gap_eV": {"r²SCAN": 5.69, "HSE06": 6.55, "PBEsol": 4.62}, "gap_under_pressure_meV_per_GPa": {"r²SCAN": 61.2, "HSE06": 64.5, "PBEsol": 61.0}}, "lowest_form": {"charge": 3, "net_spin_μB": 0, "structure_in_r²SCAN": {"point_group_within_0.1_Å": "3m", "in_words": "One P has 3 O at 1.61 Å and 1 Mg at 2.19 Å, and lies 0.79 Å from a site of Mg, which in the perfect crystal has 6 neighbours at a mean 2.10 Å. One Mg lies between the sites, with 3 O at 1.88 Å, 1 O at 2.08 Å, 1 P at 2.19 Å and 3 Mg at 2.34 Å. The host's other largest moves are Mg by 0.33 Å, Mg by 0.33 Å, Mg by 0.33 Å and O by 0.30 Å.", "nearest_atoms_Å": ["Mg 0.63 0.63 0.63", "P -0.63 -0.63 -0.63", "O -0.38 -0.38 -2.20", "O -2.21 -0.38 -0.38", "O -0.38 -2.21 -0.37", "O -0.17 2.13 -0.17", "O -0.17 -0.17 2.12", "O 2.13 -0.17 -0.17", "O 1.83 1.83 1.83", "Mg 2.15 -0.29 2.15", "Mg 2.15 2.15 -0.29", "Mg -0.29 2.15 2.15"]}, "Bader_charges_and_volumes_in_r²SCAN": "P +2.25 e and 7.9 Å³; Mg +1.67 e and 4.0 Å³; the perfect host's Mg +1.74 e and 4.4 Å³; the perfect host's O -1.74 e and 14.1 Å³", "elastic_dipole_eV": {"r²SCAN": [32.6, 32.6, 32.6, 4.5, 4.5, 4.5], "HSE06": [32.2, 32.2, 32.2, 4.5, 4.5, 4.5], "PBEsol": [31.5, 31.5, 31.5, 4.2, 4.2, 4.2]}, "relaxation_volume_Å3": {"r²SCAN": 31.3, "HSE06": 31.0, "PBEsol": 32.0}, "relaxation_volume_with_the_Fermi_level_at_the_conduction_band_Å3": {"r²SCAN": 60.8, "HSE06": 62.0, "PBEsol": 61.3}}, "saddle": {"charge": 3, "net_spin_μB": 0, "structure_in_r²SCAN": {"point_group_within_0.1_Å": "m", "in_words": "One P lies between the sites, with 3 O at 1.56 to 1.65 Å and 2 Mg at 2.25 to 2.27 Å. One O has 1 P at 1.56 Å and 3 Mg at 1.98 to 1.99 Å, and lies 0.69 Å from a site of O, which in the perfect crystal has 6 neighbours at a mean 2.10 Å. The host's other largest moves are Mg by 0.63 Å, Mg by 0.58 Å, Mg by 0.56 Å and O by 0.47 Å.", "nearest_atoms_Å": ["O -0.10 0.56 0.54", "P 0.10 -0.56 -0.54", "O 1.16 0.11 -1.61", "O 1.19 -1.61 0.12", "Mg 1.88 0.58 0.56", "Mg -0.57 2.47 0.24", "Mg -0.57 0.25 2.45", "Mg -0.90 -2.33 0.43", "Mg -0.89 0.44 -2.31"]}, "Bader_charges_and_volumes_in_r²SCAN": "P +2.14 e and 8.3 Å³; O -1.67 e and 11.7 Å³", "elastic_dipole_eV": {"r²SCAN": [30.4, 40.0, 40.0, 4.7, 5.5, 5.5], "HSE06": [30.2, 39.4, 39.4, 4.7, 5.5, 5.5], "PBEsol": [28.2, 38.1, 38.1, 2.9, 4.0, 4.0]}, "relaxation_volume_Å3": {"r²SCAN": 35.4, "HSE06": 34.9, "PBEsol": 35.4}, "relaxation_volume_with_the_Fermi_level_at_the_conduction_band_Å3": {"r²SCAN": 64.8, "HSE06": 65.9, "PBEsol": 64.7}}, "hop": {"largest_moves_between_its_ends": "P by (0.0, 1.2, -1.2) Å, Mg by (0.8, 0.6, -0.6) Å and Mg by (-0.8, 0.6, -0.6) Å", "barrier_eV": {"r²SCAN": 1.89, "HSE06": 1.88, "PBEsol": 1.65}, "migration_dipole_eV": {"r²SCAN": [-2.2, 7.4, 7.4, 4.7, 5.5, 5.5], "HSE06": [-2.0, 7.2, 7.2, 4.7, 5.5, 5.5], "PBEsol": [-3.3, 6.6, 6.6, 2.9, 4.0, 4.0]}, "migration_volume_Å3": {"r²SCAN": 4.0, "HSE06": 3.9, "PBEsol": 3.3}, "slopes_of_the_barrier": {"meV_per_%_of_biaxial_strain": {"(0 0 1), (0 1 0)": {"r²SCAN": -6, "HSE06": -6, "PBEsol": 8}, "(1 0 0)": {"r²SCAN": -162, "HSE06": -157, "PBEsol": -152}}, "meV_per_%_of_strain_under_uniaxial_stress": {"[1 1 0], [1 0 1]": {"r²SCAN": -61, "HSE06": -60, "PBEsol": -38}, "[1 -1 0], [1 0 -1]": {"r²SCAN": 55, "HSE06": 55, "PBEsol": 46}, "[0 1 1]": {"r²SCAN": -126, "HSE06": -124, "PBEsol": -102}, "[0 1 -1]": {"r²SCAN": -27, "HSE06": -26, "PBEsol": -40}}}, "classical_rates_with_an_assumed_prefactor_of_1e13_per_s": {"at_400_°C": {"log10_of_hops_per_s": {"r²SCAN": -1.1, "HSE06": -1.1, "PBEsol": 0.7}, "factor_at_1_GPa_of_pressure": {"r²SCAN": 0.65, "HSE06": 0.65, "PBEsol": 0.7}, "range_of_the_methods_in_decades": 1.8}}}, "agreement_of_the_methods": "Each of the defect's volumes and slopes has 3 methods. Of the 10 that aren't close to zero, they agree on every sign, and their range is a median 11% of the largest size.", "series_in_r²SCAN": {"hydrostatic_pressure": {"volume_change_%": [-1.5, 0.0, 1.5], "pressure_GPa": [2.58, 0.0, -2.42], "lowest_form": {"mean_distance_from_P_to_its_3_nearest_O_Å": [1.614, 1.615, 1.616]}, "saddle": {"mean_distance_from_P_to_its_3_nearest_O_Å": [1.621, 1.619, 1.617]}, "barrier_eV": [1.95, 1.887, 1.825]}, "biaxial_strain_on_(0 0 1)_unless_another_is_named": {"strain_%": [-2.0, -1.0, 0.0, 1.0, 2.0], "stress_GPa": [-7.88, -3.7, 0.0, 3.26, 6.12], "volume_change_per_unit_strain": 1.39, "lowest_form": {"mean_distance_from_P_to_its_3_nearest_O_Å": [1.614, 1.614, 1.615, 1.616, 1.616]}, "saddle": {"plane": ["(0 0 1)", "(0 0 1)", null, "(1 0 0)", "(1 0 0)"], "mean_distance_from_P_to_its_3_nearest_O_Å": [1.642, 1.626, 1.619, 1.623, 1.625]}, "barrier_eV": [1.877, 1.89, 1.887, 1.731, 1.586]}, "uniaxial_stress_along_[1 1 0]_unless_another_is_named": {"strain_%": [-1.0, 0.0, 1.0], "stress_GPa": [-3.4, 0.0, 3.19], "volume_change_per_unit_strain": 0.66, "lowest_form": {"direction": ["[1 -1 0]", null, "[1 1 0]"], "mean_distance_from_P_to_its_3_nearest_O_Å": [1.614, 1.615, 1.614]}, "saddle": {"direction": ["[1 -1 0]", null, "[0 1 1]"], "mean_distance_from_P_to_its_3_nearest_O_Å": [1.618, 1.619, 1.616]}, "barrier_eV": [1.891, 1.887, 1.808]}}, "run_times": ["r²SCAN relaxation and search for lower states of the perfect supercell, in the DFT code (160 atoms): 104 s on 8 vCPUs (AMD EPYC).", "r²SCAN relaxation and search for lower states, in the DFT code (161 atoms): 663 s on 8 vCPUs (Intel Xeon).", "r²SCAN relaxations and searches for lower states under strain of the perfect supercell, in the DFT code, 6 runs (160 atoms): 140 to 279 s each on 8 vCPUs (AMD EPYC).", "r²SCAN relaxations and searches for lower states under strain, in the DFT code (161 atoms): 2,772 s on 8 vCPUs (Intel Xeon).", "r²SCAN saddle search and search for lower states, in the DFT code (161 atoms): 3,750 s on 8 vCPUs (Intel Xeon).", "r²SCAN saddle searches and searches for lower states under strain, in the DFT code (161 atoms): 3,724 s on 8 vCPUs (AMD EPYC).", "HSE06 relaxation and search for lower states of the perfect supercell, in the DFT code (160 atoms): 27 s on one H100.", "HSE06 relaxation and search for lower states, in the DFT code (161 atoms): 33 s on one H100.", "HSE06 saddle search and search for lower states, in the DFT code (161 atoms): 27 s on one H100.", "PBEsol relaxation and search for lower states of the perfect supercell, in the DFT code (160 atoms): 60 s on 8 vCPUs (AMD EPYC).", "PBEsol relaxation and search for lower states, in the DFT code (161 atoms): 158 s on 8 vCPUs (AMD EPYC).", "PBEsol saddle search and search for lower states, in the DFT code (161 atoms): 195 s on 8 vCPUs (AMD EPYC)."]}